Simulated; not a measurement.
{"formula": "Li2MnSnCl6", "space_group": "R3", "property": "refractive index and optical absorption", "method": {"name": "r²SCAN+U by independent particles, moved to HSE06's gap, without excitons, local fields, phonons or spin–orbit coupling", "program": "dft", "known_error": "We have no test on magnets, and in our tests on 54 other crystals with direct gaps over 1.2 eV, it missed the refractive index measured below the gap by 3% on average."}, "notes": ["In a magnet one shift for all transitions is crude, and those within an ion's own shell, which colour many such crystals, are missing.", "Spin–orbit coupling, which is left out, narrows the band gap by an estimated 0.07 eV, and may move the onsets by as much.", "The onsets share the error of HSE06's gap. We have no test on such salts of divalent manganese, and in our tests on ten ionic halides without moments, to which it gave 4 to 6 eV, HSE06 was 1.1 to 2.6 eV narrower than the measured band gap.", "The remaining notes are on the crystal's structure and ground state.", "In our tests on five chlorides and bromides, the gap in r²SCAN with a U was up to 1.5 eV too narrow.", "r²SCAN+U can choose the wrong magnetic order, or give one to a crystal that really has none."], "caution": "Some of these results are doubtful; see the notes after them.", "values": {"refractive_index_at_long_wavelengths": 1.92, "electronic_permittivity": 3.7, "refractive_index_at_589_nm": 1.98, "refractive_index_at_589_nm_by_polarisation": {"across c": 1.99, "along c": 1.98}, "birefringence_at_long_wavelengths": 0.012, "birefringence_at_589_nm": 0.011, "abbe_number": 21, "onset_of_direct_absorption_at_1_per_μm_eV": 4.39, "onset_above_band_gap_eV": 0.15, "onset_of_direct_absorption_at_10_per_μm_eV": 4.52, "direct_absorption_at_589_nm_per_μm": 0, "efficiency_of_an_ideal_solar_cell_0.5_μm_thick_by_direct_absorption_percent": 0.0}, "structure": {"cell": {"a": 6.596, "c": 18.017}, "sites": [["Li", "3a", 0, 0, 0], ["Li", "3a", 0, 0, 0.4956], ["Mn", "3a", 0, 0, 0.6922], ["Sn", "3a", 0, 0, 0.199], ["Cl", "9b", 0.0058, 0.341, 0.7604], ["Cl", "9b", 0.0166, 0.6238, 0.2662]], "relaxed_in": "r²SCAN+U (U = 1.7 eV on Mn)", "starting_structure": "a calculated one from the Alexandria database"}, "ground_state": {"method": "r²SCAN+U", "program": "dft", "energy_above_hull_meV_per_atom": 40, "magnetic_order": "antiferromagnetic"}, "notes_on_the_results": {"notes": ["Every transition is moved up by 0.60 eV, which makes the least direct gap 4.38 eV, as in HSE06. The band gap in HSE06 is 4.24 eV, and without phonons nothing is absorbed between the two.", "The transition across r²SCAN+U's least direct gap is weak: its Kane energy 2|p|²/m is 0.27 eV, as a mean over polarisations (0.37 across c and 0.05 along c). The first transition at that point whose mean Kane energy is 1 eV or more lies 0.20 eV higher.", "The polarisations' onsets lie close together: their spread, from where one reaches 1 per μm to where all do, is 0.08 eV.", "Up to 11 eV, the mean ε₂, smoothed by 0.1 eV, has peaks of 5.1 at 4.9 eV and 4.6 at 6.8 eV.", "The order of its spins splits polarisations that the given structure makes alike, so the spread of the onsets is unsure, and the birefringence may owe something to that order."]}, "run_times": {"this_property": ["HSE06 single point with band energies (20 atoms, 18 k-points, bands at 6 k-points, spin-polarised): 2.2 min on 16 vCPUs (Intel Xeon).", "r²SCAN+U single point with independent-particle optics (20 atoms, 100 k-points, 172 bands, k·p interpolation between the k-points, spin-polarised): 83 s on 16 vCPUs (AMD EPYC).", "r²SCAN+U single point with independent-particle optics (20 atoms, 100 k-points, 1 k-point for the optics, 54 empty bands, spin-polarised): 80 s on 16 vCPUs (Intel Xeon).", "Together these used 79 vCPU-minutes."]}}